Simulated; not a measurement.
{"title": "Selective deposition: MoO₂Cl₂ [dichlorodioxomolybdenum] on a layer of the inhibitor PhNMe₂ [N,N-dimethylaniline] on bare Mo(110)", "layer": {"each_molecule_binds_by": "PhNMe₂ → C₈H₁₀N* + ½ H₂", "molecules_in_the_full_cell": 3, "molecules_per_nm2": 2.0, "note": "The layer is taken as given here, whether or not it would form and last at a process's temperature."}, "notation": "A star marks what is bound to the surface, and an inhibitor's group is written as its formula in square brackets.", "series": [{"series": "Selective deposition: MoO₂Cl₂ [dichlorodioxomolybdenum] on a layer of PhNMe₂ [N,N-dimethylaniline] on each surface", "what_changes": "the surface"}, {"series": "Selective deposition: each precursor on a layer of PhNMe₂ [N,N-dimethylaniline] on bare Mo(110)", "what_changes": "the precursor"}, {"series": "Selective deposition: MoO₂Cl₂ [dichlorodioxomolybdenum] on a layer of each inhibitor on bare Mo(110)", "what_changes": "the inhibitor"}], "method": {"slab": "The slab was cut from the bulk crystal, with 4 atomic layers. The lowest 2 are held at the bulk's places. Its pattern was then repeated in a wider cell. Learned potentials proposed the layer's packing. For this record DFT relaxed all but the 44 held atoms of the slab's 145 (Mo₈₈C₂₄H₃₀N₃), in a periodic cell of 12.96 by 13.34 Å at 117° (1.54 nm²) that is 25 Å high. Those atoms and that height are the full layer's.", "dft": "Plane-wave PAW DFT, with a cutoff of 540 eV (around which the plane waves fade out), a 2×2 mesh of k-points shifted from Γ by 0.5 and 0.5 of a step, Gaussian smearing of 0.2 eV and a dipole correction. Each gas is one molecule in a box, at the same cutoff. Structures were converged on r²SCAN+rVV10's own forces, to 0.05 eV/Å, or at worst 0.1, unless a doubt says otherwise, by our optimiser, in which a learned potential only chooses the next point. Each energy is then a single point with a search for lower electronic states, magnetic ones included. The values in optB88-vdW and rev-vdW-DF2 are such single points on r²SCAN+rVV10's structures, and not those methods' own minima or saddles.", "search": "The structures were proposed by the potential PET-MAD (PET-MAD-S 1.6, learned from r²SCAN without spin), with D3(BJ) added. For binding, the whole precursor was dropped on the layer from up to 32 starts, and the lowest were briefly annealed with the layer. A reaction's own start counts as bound too, unless the potential's way in to it has a hump that would hinder it. A lower start behind such a hump is noted, or listed as a reaction if it binds by over 1.8 eV. Each search's energies count from the lowest, in DFT, of a few forms of the layer alone, among them any lower one that it had itself made. These reactions were searched, unless a note says otherwise: the sort that is fastest on the clean face and up to two others, at the roomiest places that the layer leaves, and the likeliest of a few sorts of attack on the inhibitor. For each, the precursor was lowered into the layer from up to 32 starts, held with its bonds half made, and annealed. The lowest structures were climbed to saddles, or scanned along those bonds. Where the top was low, the precursor was also drawn back out by stages, to look for a higher point on its way in. DFT then converged the best path's top and its products, but didn't follow the path between them. A saddle has a negative curvature in DFT along the reacting bonds, and may have soft unstable motions besides. Where none was reached, the top is a structure that springs held, without the springs' energy, which can lie above or below the true saddle. Where the way in has a top too, the values are for the one whose free energy at 500 K is estimated to be higher, and each rate takes whichever is higher by its own method and temperature. A second learned potential also annealed some of the best structures, and its structure is used where DFT found that clearly lower. A lower pose or path, or another reaction altogether, may exist.", "warnings": "The optimiser's points go through the program's interface for dynamics, which can warn of a trajectory's energy whenever the search jumps to an unrelated structure. A real change of electronic state at a given structure shows against its single point, and is then listed as a doubt.", "states": "All of these are r²SCAN+rVV10's, unless a key names another method. An atom's number is its place in the cell, and a bonded neighbour is any atom within about 1.3 times the sum of the covalent radii, which at a saddle can be a mere contact. Energies count from the surface before the step, with any arriving gas far away. Atoms' moments are Hirshfeld's. The dipole is the whole cell's, and is positive where its positive end is on top. The room above a site is the mean distance to the inhibitors' nearest heavy atom from points 1.5, 3 and 4.5 Å above it, each counted up to 6 Å. Positions are those of the precursor and the atoms that hold it, with the vacuum along +z.", "rates": "Rates are by transition-state theory, from each named method's energies on r²SCAN+rVV10's structures, with a value for each temperature. The spread is the range of the methods' logarithms. rev-vdW-DF2 and optB88-vdW are close kin, so their agreement shows little. Gases are ideal, with their translation, rigid rotation, symmetry number and spin. Vibrations from the clean face are r²SCAN+rVV10's harmonic ones for the same sort of state without the inhibitor, so they leave out any entropy that crowding takes. Estimated vibrations come from a rule of ours, which turns a gas's rigid motions into soft vibrations and is fitted to calculated ones, so their prefactors are only typical ones. On 919 calculated states, most of them outside that fit, it misses the free energy's thermal part by 12% on average (about 13-fold in a rate at 280 °C), and by far more with bulky ligands, so it's shifted to match a like calculated state where there is one. Every site is taken to cover 0.2 nm², to match the calculated one, to ignore its neighbours and to trap each molecule that strikes it while it's empty. Desorption follows from that by detailed balance. “At once” marks a constant over kT/h, about 10¹³ s⁻¹, where this theory fails and no spread is given. A reaction's rate is how fast an unreacted site is converted for good, if that were its only reaction. A product can fall back until its by-product leaves, or until a further step uses it up, which is assumed to take a second. Only the time that a site spends unreacted is counted, so a rate can exceed that step's. A reaction with no barrier, whose product lies below the bound molecule, is taken straight from the gas, with no wait as that molecule, so its rate is an upper limit. The rate includes the wait for a molecule, so it can't exceed the collisions, and methods that all reach that limit may still differ on the barrier. Tunnelling, other conformers and a weakly bound molecule's free gliding are left out, so the spread isn't the whole error. These are single steps on an ideal face, and not rates of growth. An unbonded top on the way in has a loose molecule's estimate, plus 0.14 eV at 500 K, which is the mean excess of six such tops' own vibrations on oxides."}, "known_errors": ["This method's transition states missed our check against measurements: r²SCAN+rVV10 put 18 of 19, mostly of small molecules on silicon and metals, lower against the gas than experiments do, and was off by 0.38 eV on average (76% of their mean size, or 3.7 decades in a rate at 250 °C), and rev-vdW-DF2 by 0.30 eV (59%). A second check judged r²SCAN+rVV10's mean errors by pass marks that we fixed beforehand. Its measurements are mostly of small molecules, and its desorptions mostly of weakly bound ones, near 200 K. The 55 free-energy barriers to desorption from metals were 22% off, mostly too high, which passes, but is no better than guessing one value for all (rev-vdW-DF2 was 30% off, mostly too low, and misses). Without Au and Ag r²SCAN+rVV10's error is 32%, which would miss. The 31 on bare oxides and graphite were 18% off, which passes (rev-vdW-DF2 was 29% off, and misses). The 20 prefactors of desorption were 1.5 decades off, mostly too high, which only just passes, but is no better than guessing one value for all. The 16 free-energy barriers to a first reaction on metals were 26% off, mostly too low, which misses (rev-vdW-DF2 was 26% off, mostly too low, and misses). The 14 free-energy barriers to a layer's decomposition on metals were 51% off, mostly too high, which misses, and is no better than guessing one value for all (rev-vdW-DF2 was 50% off, and misses). The worst was four times too high, in a perfect layer that left its fragments no free site, and 3 more layers gave no value. The 10 chances that a precursor reacts at a collision were 4.2 decades off, too high in 8, which misses, and is no better than guessing one value for all (rev-vdW-DF2 was 4.0 decades off, too high in 8, and misses). About half of those references are our estimates from the dose that saturates a face, whereas the calculation is for its best site. The 12 chances that H₂ or CH₄ reacts at a collision with a metal were 1.6 decades off, too high in 12, which passes (rev-vdW-DF2 was 1.0 decades off, too high in 10, and passes). The 43 full layers' densities were 27% off, which misses. On metals the outcome was right for 42 of 43 molecules that react on heating, and 18 of 27 that leave whole, which misses. Another 5 of its slowest cases hadn't ended. No rate was checked for a precursor of Mo, Ru or Hf, on a native oxide, or for any precursor on a layer.", "The layer is one packing in a small periodic cell, on an ideal slab, and a missing molecule repeats in every cell. A real layer has a range of gaps, and boundaries and dirt, and can spread aside to make room. A co-reactant can also change it, as by hydrolysing a silane's remaining ligands. So these numbers don't say whether a real film grows. No barrier in a layer has been checked against a measurement.", "Forty cases on layers were searched again, from another seed and with twice the effort. In r²SCAN+rVV10, 76 bound states moved by 0.06 eV on average (5% of the binding), and three were lower by 0.2 to 0.9 eV. 126 reactions' tops moved by 0.15 eV (13% of their mean distance from the gas's level): 12 were lower by 0.2 to 1.3 eV, and 14 higher by 0.2 to 1.0. So the fastest rate at 250 °C moved over a hundredfold on 17 of 75 faces. Both searches share their potentials and their rules for sites, and can miss the same path.", "Outside the rates, energies are electronic ones, extrapolated to no smearing, with no zero-point, thermal or entropy terms and no spin–orbit coupling. They hold for this slab and coverage, and the slab's size wasn't varied for this case.", "These are calculated steps on ideal slabs, and no forecast of whether or where a film grows, even where the methods agree. A rule that we built on such steps called 22 of 50 published cases of selective deposition rightly (44%), where always saying “no selectivity” gets 25."], "on_the_full_layer": {"the_layer_alone": {"room_above_the_roomiest_site_Å": 2.7, "work_function_eV": 2.7, "dipole_e_Å": 1.81}, "binding": {"value": {"quantity": "adsorption energy of the whole precursor, which is negative where it binds", "eV": {"r²SCAN+rVV10": -3.22, "optB88-vdW": -2.75, "rev-vdW-DF2": -2.65}, "agreement": "The slab's 3 methods with dispersion agree on the sign, and span 0.57 eV, or 18% of r²SCAN+rVV10's value."}, "held_by": "bonding of its Mo to the face's Mo, bonding of its O to the face's Mo and bonding of its Cl to the face's Mo", "shortest_distances_Å": {"its O to the face's Mo": 2.07, "its Mo to the face's Mo": 2.51}, "height_of_its_Mo_above_the_undisturbed_layer's_highest_heavy_atom_Å": -1.8, "bader_charge_of_the_bound_molecule_e": -2.49}, "reactions": [{"sort": "scission of its Mo–Cl bond", "equation": "MoO₂Cl₂ → MoO₂Cl* + Cl*"}, {"sort": "scission of its Mo–O bond", "equation": "MoO₂Cl₂ → MoOCl₂* + O*", "outcome": "DFT converged a saddle. On the way in between the inhibitors, the potential found no hump that lay above both its own top of the reaction and a level 1.1 eV under the gas.", "doubts": ["Some of these results are doubtful; see the notes after them."], "values": [{"quantity": "energy of the saddle, from the layer and the gas apart", "eV": {"r²SCAN+rVV10": -2.61, "optB88-vdW": -2.2, "rev-vdW-DF2": -2.09}, "agreement": "The slab's 3 methods with dispersion agree on the sign, and span 0.52 eV, or 20% of r²SCAN+rVV10's value."}, {"quantity": "barrier, from the bound precursor to the saddle", "eV": {"r²SCAN+rVV10": 0.61, "optB88-vdW": 0.54, "rev-vdW-DF2": 0.55}, "agreement": "The slab's 3 methods with dispersion span 0.07 eV, or 11% of r²SCAN+rVV10's value."}, {"quantity": "that top less the same reaction's on the clean face, each from its own reactants apart, in its own cell and at its own best site, which needn't be the same one", "eV": {"r²SCAN+rVV10": 2.55, "optB88-vdW": 2.43, "rev-vdW-DF2": 2.55}, "agreement": "The slab's 3 methods with dispersion agree on the sign, and span 0.12 eV, or 5% of r²SCAN+rVV10's value."}, {"quantity": "reaction energy with all the products on the surface, from the layer and the gas apart", "eV": {"r²SCAN+rVV10": -2.67, "optB88-vdW": -2.28, "rev-vdW-DF2": -2.16}, "agreement": "The slab's 3 methods with dispersion agree on the sign, and span 0.51 eV, or 19% of r²SCAN+rVV10's value."}], "states": [{"state": "the reaction's top", "energy_eV": -2.61, "lengths_Å": {"Mo146–O148": 3.2, "O148–Mo72": 1.99}, "height_of_its_Mo_above_the_undisturbed_layer's_highest_heavy_atom_Å": -1.8, "bonded_neighbours_Å": {"Mo72": "O148 1.99, 9 Mo at 2.59 to 3.12", "Mo146": "O147 2.08, Cl150 2.36, Cl149 2.43, Mo70 2.41, Mo73 2.59, Mo74 2.72, Mo69 3.04", "O148": "Mo72 1.99, Mo69 2.09, Mo73 2.24, Mo68 2.37"}, "bader_charges_e": {"Mo72": 0.37, "Mo146": 0.89, "O148": -1.15}, "work_function_eV": 3.5, "dipole_e_Å": 1.13}, {"state": "the products on the surface", "energy_eV": -2.67, "lengths_Å": {"Mo146–O148": 3.51, "O148–Mo72": 1.95}, "height_of_its_Mo_above_the_undisturbed_layer's_highest_heavy_atom_Å": -1.8, "bonded_neighbours_Å": {"Mo72": "O148 1.95, 10 Mo at 2.64 to 3.31", "Mo146": "O147 2.08, Cl150 2.37, Cl149 2.44, Mo70 2.42, Mo73 2.53, Mo74 2.78, Mo69 2.94", "O148": "Mo72 1.95, Mo69 2.02, Mo68 2.06"}, "bader_charges_e": {"Mo72": 0.4, "Mo146": 0.83, "O148": -1.12}, "work_function_eV": 3.53, "dipole_e_Å": 1.1}], "positions_Å": {"the reaction's top": "Mo67 6.11 6.47 12.71; Mo68 4.12 11.22 12.67; Mo69 4.03 8.56 12.76; Mo70 3.43 5.83 12.47; Mo72 1.41 10.94 12.59; Mo73 1.30 8.16 12.71; Mo74 0.75 5.41 12.73; Mo146 2.41 6.65 14.50; O147 4.39 6.95 13.94; O148 2.57 9.74 13.67; Cl149 2.70 7.71 16.67; Cl150 0.58 5.41 15.30"}, "notes_on_the_results": {"doubts": ["Its saddle wasn't followed down to the reactants and the products."]}}], "not_searched": ["No attack on the inhibitor was searched, since none of the usual sorts suits it and this precursor."], "rates": {"celsius": [250, 400, 550], "gas_pressure_Pa": 10, "log10_collisions_with_a_site_per_second": [4.2, 4.2, 4.1], "the_whole_molecule": {"vibrations": "estimated", "entropy_of_adsorption_J_per_mol_K_at_400_C_and_1_bar": -196, "desorption": {"log10_prefactor_per_second_at_400_C": 18.2, "arrhenius_activation_energy_eV_at_400_C": {"r²SCAN+rVV10": 3.1, "rev-vdW-DF2": 2.53, "optB88-vdW": 2.63}, "log10_rate_constant_per_second": {"r²SCAN+rVV10": [-11.7, -5.0, -0.8], "rev-vdW-DF2": [-6.3, -0.8, 2.7], "optB88-vdW": [-7.2, -1.5, 2.0], "spread": [5.4, 4.2, 3.5]}}, "log10_share_of_sites_taken_if_it_did_not_react": {"r²SCAN+rVV10": [0.0, 0.0, 0.0], "rev-vdW-DF2": [0.0, 0.0, 0.0], "optB88-vdW": [0.0, 0.0, 0.0], "spread": [0.0, 0.0, 0.0]}}, "reactions": [{"equation": "MoO₂Cl₂ → MoO₂Cl* + Cl*"}, {"equation": "MoO₂Cl₂ → MoOCl₂* + O*", "note": "By r²SCAN+rVV10 at 250 °C its product mostly falls back, so its rate rests on the assumed further step, and would be higher if that is quicker.", "vibrations": "estimated", "over_its_transition_state_from_the_bound_molecule": {"log10_prefactor_per_second_at_400_C": 13.2, "arrhenius_activation_energy_eV_at_400_C": {"r²SCAN+rVV10": 0.66, "rev-vdW-DF2": 0.61, "optB88-vdW": 0.6}, "log10_rate_constant_per_second": {"r²SCAN+rVV10": [6.8, 8.2, 9.2], "rev-vdW-DF2": [7.4, 8.7, 9.5], "optB88-vdW": [7.4, 8.7, 9.5], "spread": [0.6, 0.5, 0.3]}}, "log10_reverse_rate_constant_per_second": {"r²SCAN+rVV10": [12.1, 12.3, 12.5], "rev-vdW-DF2": [12.0, 12.2, 12.4], "optB88-vdW": [11.9, 12.2, 12.4], "spread": [0.2, 0.1, 0.1]}, "log10_rate_of_first_reaching_its_product_per_site_per_second": {"r²SCAN+rVV10": [4.2, 4.2, 4.1], "rev-vdW-DF2": [4.2, 4.2, 4.1], "optB88-vdW": [4.2, 4.2, 4.1], "spread": [0.0, 0.0, 0.0]}, "log10_rate_per_site_per_second_if_it_were_the_only_reaction": {"r²SCAN+rVV10": [-5.3, -4.1, -3.4], "rev-vdW-DF2": [-4.6, -3.6, -3.0], "optB88-vdW": [-4.5, -3.5, -2.9], "spread": [0.8, 0.6, 0.5]}}]}}, "on_the_layer_with_one_molecule_missing": {"the_layer_alone": {"room_above_the_roomiest_site_Å": 4.3, "work_function_eV": 3.11, "dipole_e_Å": 1.48}, "binding": {"value": {"quantity": "adsorption energy of the whole precursor, which is negative where it binds", "eV": {"r²SCAN+rVV10": -4.74, "optB88-vdW": -4.27, "rev-vdW-DF2": -4.22}, "agreement": "The slab's 3 methods with dispersion agree on the sign, and span 0.52 eV, or 11% of r²SCAN+rVV10's value."}, "held_by": "bonding of its Mo to the face's Mo, bonding of its O to the face's Mo and bonding of its Cl to the face's Mo", "shortest_distances_Å": {"its O to the face's Mo": 2.11, "its Mo to the face's Mo": 2.61}, "height_of_its_Mo_above_the_undisturbed_layer's_highest_heavy_atom_Å": -1.0, "bader_charge_of_the_bound_molecule_e": -1.95}, "reactions": [{"sort": "scission of its Mo–Cl bond", "equation": "MoO₂Cl₂ → MoO₂Cl* + Cl*"}, {"sort": "the reaction of a pose as DFT relaxed it", "equation": "MoO₂Cl₂ → its products* (Mo–Cl parted)", "outcome": "A pose that the learned potential had reached from the gas, with springs keeping the precursor whole, reacted as DFT relaxed it. No barrier before that pose was searched for.", "values": [{"quantity": "reaction energy with all the products on the surface, from the layer and the gas apart", "eV": {"r²SCAN+rVV10": -5.53, "optB88-vdW": -5.08, "rev-vdW-DF2": -5.0}, "agreement": "The slab's 3 methods with dispersion agree on the sign, and span 0.53 eV, or 10% of r²SCAN+rVV10's value."}], "states": [{"state": "the products on the surface", "energy_eV": -5.53, "height_of_its_Mo_above_the_undisturbed_layer's_highest_heavy_atom_Å": -1.0, "bonded_neighbours_Å": {"Mo127": "O129 1.84, O128 1.84, Cl131 2.35, Cl130 2.94, Mo70 2.44, Mo74 2.90, Mo80 2.95"}, "bader_charges_e": {"Mo127": 1.5}, "work_function_eV": 3.62, "dipole_e_Å": 1.04}], "positions_Å": {"the products on the surface": "Mo67 6.12 6.47 12.64; Mo70 3.40 6.00 12.55; Mo74 0.70 5.42 12.75; Mo75 5.72 3.77 12.63; Mo80 3.08 3.23 12.83; Mo127 2.73 5.39 14.81; O128 3.06 3.58 14.77; O129 0.89 5.52 14.75; Cl130 5.65 5.14 14.77; Cl131 3.25 7.05 16.40"}}], "not_searched": ["No further reaction was searched, since in the learned potential the precursor reacts freely with the face itself."], "note_on_the_rates": "The bound precursor hardly leaves at these temperatures, so its metal is taken up however slowly it then reacts.", "rates": {"celsius": [250, 400, 550], "gas_pressure_Pa": 10, "log10_collisions_with_a_site_per_second": [4.2, 4.2, 4.1], "the_whole_molecule": {"vibrations": "estimated", "entropy_of_adsorption_J_per_mol_K_at_400_C_and_1_bar": -196, "desorption": {"log10_prefactor_per_second_at_400_C": 18.2, "arrhenius_activation_energy_eV_at_400_C": {"r²SCAN+rVV10": 4.62, "rev-vdW-DF2": 4.11, "optB88-vdW": 4.15}, "log10_rate_constant_per_second": {"r²SCAN+rVV10": [-26.4, -16.4, -10.1], "rev-vdW-DF2": [-21.4, -12.6, -7.0], "optB88-vdW": [-21.9, -12.9, -7.3], "spread": [5.0, 3.8, 3.1]}}, "log10_share_of_sites_taken_if_it_did_not_react": {"r²SCAN+rVV10": [0.0, 0.0, 0.0], "rev-vdW-DF2": [0.0, 0.0, 0.0], "optB88-vdW": [0.0, 0.0, 0.0], "spread": [0.0, 0.0, 0.0]}}, "reactions": [{"equation": "MoO₂Cl₂ → MoO₂Cl* + Cl*"}, {"equation": "MoO₂Cl₂ → its products* (Mo–Cl parted)", "note": "No barrier was found on the path to its product, so its rate is an upper limit.", "vibrations": "estimated", "log10_chance_that_a_colliding_molecule_reacts_before_it_leaves": {"r²SCAN+rVV10": [0.0, 0.0, 0.0], "rev-vdW-DF2": [0.0, 0.0, 0.0], "optB88-vdW": [0.0, 0.0, 0.0], "spread": [0.0, 0.0, 0.0]}, "log10_rate_per_site_per_second_if_it_were_the_only_reaction": {"r²SCAN+rVV10": [4.2, 4.2, 4.1], "rev-vdW-DF2": [4.2, 4.2, 4.1], "optB88-vdW": [4.2, 4.2, 4.1], "spread": [0.0, 0.0, 0.0]}}]}}, "run_times": ["annealing of the layer with the learned potential PET-MAD and D3(BJ), 2 runs (126 to 145 atoms): 344 to 634 s each on 16 vCPUs (AMD EPYC).", "search for the precursor's poses on the layer with the learned potential PET-MAD and D3(BJ), 2 runs (131 to 150 atoms): 551 to 809 s each on 16 vCPUs (AMD EPYC).", "search for the precursor's reaction in the layer with the learned potential PET-MAD and D3(BJ), 3 runs (131 to 150 atoms): 2,023 to 3,689 s each on 16 vCPUs (AMD EPYC).", "r²SCAN+rVV10 relaxation of a molecule in the DFT code, with the learned potential PET-MAD choosing the steps (5 atoms): 22 s on 8 vCPUs (AMD EPYC).", "r²SCAN+rVV10 single point of a molecule in the DFT code, with a search for lower electronic states (5 atoms): 33 s on 8 vCPUs (AMD EPYC).", "r²SCAN+rVV10 relaxation, with the learned potential PET-MAD choosing the steps, 13 runs (126 to 150 atoms): 115 to 1,052 s each on 16 vCPUs (AMD EPYC, Intel Xeon).", "anneals by molecular dynamics, and relaxations with a learned potential, and not DFT, 6 runs (131 to 150 atoms): 97 to 194 s each on one shared H100.", "r²SCAN+rVV10 single point, with a search for lower electronic states, 11 runs (126 to 150 atoms): 1,027 to 6,897 s each on 16 vCPUs (AMD EPYC, Intel Xeon).", "r²SCAN+rVV10 search for a saddle in the DFT code, with the learned potential PET-MAD choosing the steps, 3 runs (150 atoms): 566 to 1,613 s each on 16 vCPUs (AMD EPYC).", "r²SCAN+rVV10 search for a saddle in the DFT code, with the learned potential PET-MAD choosing the steps (150 atoms): 5,375 s on 32 vCPUs (Intel Xeon).", "r²SCAN+rVV10 single point, with a search for lower electronic states, 2 runs (131 to 150 atoms): 578 to 786 s each on 32 vCPUs (Intel Xeon).", "rev-vdW-DF2 single point, with a search for lower electronic states, 9 runs (126 to 150 atoms): 538 to 1,656 s each on 16 vCPUs (AMD EPYC, Intel Xeon).", "optB88-vdW single point, with a search for lower electronic states, 9 runs (126 to 150 atoms): 507 to 1,648 s each on 16 vCPUs (AMD EPYC, Intel Xeon).", "rev-vdW-DF2 single point of a molecule in the DFT code, with a search for lower electronic states (5 atoms): 16 s on 8 vCPUs (AMD EPYC).", "optB88-vdW single point of a molecule in the DFT code, with a search for lower electronic states (5 atoms): 15 s on 8 vCPUs (AMD EPYC).", "rev-vdW-DF2 single point, with a search for lower electronic states, 2 runs (131 to 150 atoms): 587 to 661 s each on 32 vCPUs (Intel Xeon).", "optB88-vdW single point, with a search for lower electronic states, 2 runs (131 to 150 atoms): 365 to 530 s each on 32 vCPUs (Intel Xeon).", "r²SCAN+rVV10 held relaxation, with the learned potential PET-MAD choosing the steps (131 atoms): 466 s on 16 vCPUs (AMD EPYC).", "r²SCAN+rVV10 held relaxation, with the learned potential PET-MAD choosing the steps (131 atoms): 700 s on 32 vCPUs (Intel Xeon)."]}